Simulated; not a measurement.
{"formula": "K3GeO3(NH2)", "space_group": "P-1", "property": "effective masses", "method": {"name": "r²SCAN without spin–orbit coupling or phonons, as the bare bands' conductivity masses, averaged over each edge's carriers at 300 K", "program": "The DFT code and BoltzTraP2 26.3.1", "known_error": "We have no test on bands as narrow as its holes', whose masses depend strongly on the functional, and whose real carriers often hop as small polarons, while in our tests the electrons' masses of 12 semiconductors were 8% off HSE06's."}, "notes": ["A carrier's mass is the harmonic mean over directions.", "The distance to the next band is the least at one k-point, among the states within 0.1 eV of the edge.", "A density-of-states mass gives the effective density of states at 300 K, and can lie under the conductivity mass where a band isn't parabolic.", "Values are capped at 50 mₑ. A heavier mass is only rough, and the interpolation's noise can make it far too light.", "Coordinates of k are in the reciprocal axes of the conventional cell.", "The remaining notes are on the crystal's structure and ground state.", "The gap in r²SCAN is typically 20 to 30% too narrow, by our tests."], "structure": {"cell": {"a": 6.36, "b": 6.663, "c": 7.18, "alpha": 96.88, "beta": 102.04, "gamma": 91.74}, "sites": [["K", "2i", 0.1522, 0.1969, 0.4831], ["K", "2i", 0.2176, 0.5216, 0.8702], ["K", "2i", 0.2638, 0.0889, 0.0285], ["Ge", "2i", 0.2904, 0.7039, 0.3076], ["O", "2i", 0.0676, 0.8477, 0.2386], ["O", "2i", 0.2237, 0.4442, 0.2418], ["O", "2i", 0.4951, 0.2192, 0.7925], ["N", "2i", 0.356, 0.7486, 0.5821], ["H", "2i", 0.4019, 0.8976, 0.6318], ["H", "2i", 0.4866, 0.6686, 0.6344]], "relaxed_in": "r²SCAN", "starting_structure": "a calculated one from the Materials Project"}, "values": {"electron_mass_mₑ": 0.45, "electron_masses_by_direction_mₑ": {"at 11° from [011]": 0.42, "across that direction": 0.47}, "electron_density_of_states_mass_mₑ": 0.45, "effective_density_of_conduction_states_at_300_K_per_cm3": 7.5e+18, "conduction_bottom_at": "Γ", "distance_to_the_next_conduction_band_eV": 2.25, "hole_mass_mₑ": 31, "hole_masses_by_direction_mₑ": {"at 19° from [101]": 23, "at 20° from [110]": 29, "at 18° from [1−1−1]": "over 50"}, "hole_density_of_states_mass_mₑ": 16, "effective_density_of_valence_states_at_300_K_per_cm3": 1.7e+21, "valence_top_at": "zone-boundary point k = (0.5, 0.5, −0.5)", "distance_to_the_next_valence_band_eV": 0.0}, "ground_state": {"method": "r²SCAN", "program": "dft", "energy_above_hull_meV_per_atom": 0, "magnetic_order": "none"}, "notes_on_the_results": {"notes": ["Holes, whose edge lies at the zone-boundary point k = (0.5, 0.5, −0.5): 22.7 mₑ at 19° from [101], 29.0 at 20° from [110] and 52 at 18° from [1−1−1], with a harmonic mean of 30.7. Their density-of-states mass, with all bands and valleys, is 16.3 mₑ. At the edge's own wavevector, the next band lies 0.07 eV lower. Among the states within 0.1 eV of the edge, that vertical distance falls to zero."]}, "run_times": {"this_property": ["r²SCAN single point with band energies, 5 runs (20 atoms, 36 k-points): from 10 s (bands at 99 k-points) to 28 s (bands at 320 k-points) on 16 vCPUs (AMD EPYC), summing to 92 s.", "BoltzTraP2, band interpolation and Boltzmann transport (20 atoms, 8 bands, 494 irreducible k-points): 10 s on 4 vCPUs (AMD EPYC).", "Together these used 25 vCPU-minutes."]}}